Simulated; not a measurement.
{"formula": "AgSnF5", "space_group": "C2/c", "property": "orbital make-up of the electronic states", "method": {"name": "r²SCAN, with Löwdin's projections of the states", "program": "our DFT code", "known_error": "In our tests on 61 crystals, our DFT code and VASP agreed within 0.05 eV on a centre and 1 point on a share nine times in ten, but another choice of orbitals often changes a share by 10 to 60% of itself, and typically moves a centre by 0.1 eV, or by 0.3 for an early metal's d and 0.7 for a metal's p."}, "notes": ["Our DFT code projects the states on free atoms' orbitals, made orthogonal by Löwdin's method, and our own script averages over energy, so counts and shares are approximate.", "A shell's centre is the mean energy of the middle 80% of its filled states, over all its element's atoms, and its marks are the means around their 10% and 90% points. Its count includes its share of the bonds, so a formally empty shell has one too.", "What a shell has below the lowest energy that is counted, as in the 2s bands of N, O and F, is left out, so its count can be short.", "Energies are from the valence-band top, and states are counted down to −12 eV, or −17 for Sn 5s. A shell may have gaps between its marks, so its centre is a mean and needn't be a level. Weight in a distant band can pull a mark far out, and the centre too.", "The shares of the highest filled and the lowest empty state are means over any states that are degenerate with them. Those within 0.3 eV can differ, since a flatter band nearby can outweigh that state.", "These states are calculated without spin–orbit coupling, which would split Sn 5p.", "The remaining notes are on the crystal's structure and ground state.", "r²SCAN puts Cu's and Ag's filled d levels too high, so such a compound's gap is typically 1 to 2 eV too narrow, and can close."], "caution": "Some of these results are doubtful; see the notes after them.", "values": {"filled_shells": {"Ag 4d": {"electrons_per_atom": 9.9, "centre_eV": -0.63, "lower_mark_eV": -1.8, "upper_mark_eV": -0.1}, "Sn 5s": {"electrons_per_atom": 0.5, "centre_eV": -8.27, "lower_mark_eV": -9.1, "upper_mark_eV": -5.2}, "Sn 5p": {"electrons_per_atom": 0.6, "centre_eV": -5.8, "lower_mark_eV": -7.9, "upper_mark_eV": -3.9}, "F 2p": {"electrons_per_atom": 5.6, "centre_eV": -4.3, "lower_mark_eV": -6.4, "upper_mark_eV": -3.2}}, "shares_within_0.3_eV_of_the_valence_band_top_percent": {"Ag 4d": 85, "F 2p": 12, "the rest": 1}, "shares_within_0.3_eV_of_the_conduction_band_bottom_percent": {"Sn 5s": 35, "F 2p": 11, "Sn 5p": 1, "the rest": 53}, "shares_of_the_highest_filled_state_percent": {"Ag 4d": 83, "F 2p": 15, "the rest": 2}, "shares_of_the_lowest_empty_state_percent": {"Sn 5s": 35, "F 2p": 9, "the rest": 56}}, "structure": {"cell": {"a": 9.198, "b": 6.723, "c": 8.168, "beta": 113.83}, "sites": [["Ag", "4e", 0, 0.4852, 0.25], ["Sn", "4a", 0, 0, 0], ["F", "4e", 0, 0.0305, 0.25], ["F", "8f", 0.0453, 0.2842, 1.003], ["F", "8f", 0.2248, 0.0605, 0.6089]], "relaxed_in": "r²SCAN", "starting_structure": "a calculated one from the Alexandria database"}, "ground_state": {"method": "r²SCAN", "program": "our DFT code", "energy_above_hull_meV_per_atom": 2, "magnetic_order": "none"}, "notes_on_the_results": {"notes": ["The rest of the states lies in shells that aren't named, such as most elements' outer s, or in no orbital, as between the atoms. At the conduction-band bottom it is so large that the named shells are a poor description. Most metals' empty p shells aren't projected on, so their neighbours' counts and shares take in part of that weight."]}, "run_times": {"this_property": ["Our DFT code, r²SCAN single point with density of states (14 atoms, 100 k-points, 968-point k-mesh for the density of states): 24 s on 16 vCPUs (AMD EPYC)."]}}